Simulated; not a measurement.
{"formula": "K3CeNp2Te6", "space_group": "C2/m", "property": "orbital make-up of the electronic states", "method": {"name": "r²SCAN+rVV10, with Löwdin's projections of the states", "program": "our DFT code", "known_error": "In our tests on 61 crystals, our DFT code and VASP agreed within 0.05 eV on a centre and 1 point on a share nine times in ten, but another choice of orbitals often changes a share by 10 to 60% of itself, and typically moves a centre by 0.1 eV, or by 0.3 for an early metal's d and 0.7 for a metal's p."}, "notes": ["Our DFT code projects the states on free atoms' orbitals, made orthogonal by Löwdin's method, and our own script averages over energy, so counts and shares are approximate.", "A shell's centre is the mean energy of the middle 80% of its filled states, over all its element's atoms, and its marks are the means around their 10% and 90% points. Its count includes its share of the bonds, so a formally empty shell has one too.", "Energies are from the valence-band top, and states are counted down to −12 eV, or −17 for K 3p, Ce 5d, Np 6d, Te 5s and Te 5p. A shell may have gaps between its marks, so its centre is a mean and needn't be a level. Weight in a distant band can pull a mark far out, and the centre too.", "In reality the 5f states of Np are much changed by spin–orbit coupling and by correlation, which are left out, so their figures are only a rough guide.", "The shares of the highest filled and the lowest empty state are means over any states that are degenerate with them. Those within 0.3 eV can differ, since a flatter band nearby can outweigh that state.", "The rest of the states lies in shells that aren't named, such as most elements' outer s, or in no orbital, as between the atoms. Most metals' empty p shells aren't projected on, so their neighbours' counts and shares take in part of that weight.", "The d shells of Ce and Np are wide enough to take in part of the neighbours' states, so their weight in the filled states can be too high.", "These states are calculated without spin–orbit coupling, which would split Ce 4f and Te 5p.", "The remaining notes are on the crystal's structure and ground state.", "r²SCAN leaves the 4f electron of trivalent Ce at the Fermi level, which can make an insulator a metal. A partly filled 4f shell has several states in r²SCAN, and a calculation can end in one that is up to 0.1 eV per atom above the lowest.", "A partly filled 5f shell has several states in r²SCAN, and a calculation can end in one that is up to 0.1 eV per atom above the lowest, with another gap and another ranking of the magnetic orders.", "The ground state's moments on neptunium are the spins alone, without the orbital moments that spin–orbit coupling brings. The real moments on neptunium, and their order, may be quite different, or they may vanish.", "With spin–orbit coupling a gap in r²SCAN+rVV10 is usually too narrow, so it needn't be nearer the real one than the gap without.", "r²SCAN+rVV10 can choose the wrong magnetic order, or give one to a crystal that really has none."], "caution": "The crystal's structure or ground state is in some doubt; see the notes after the results.", "values": {"filled_shells": {"K 3p": {"electrons_per_atom": 6.0, "centre_eV": -14.28, "lower_mark_eV": -14.3, "upper_mark_eV": -14.2}, "Ce 5d": {"electrons_per_atom": 1.8, "centre_eV": null, "lower_mark_eV": null, "upper_mark_eV": -1.6}, "Ce 4f": {"electrons_per_atom": 1.2, "centre_eV": -0.16, "lower_mark_eV": -1.5, "upper_mark_eV": 0.0}, "Np 6d": {"electrons_per_atom": 1.9, "centre_eV": null, "lower_mark_eV": null, "upper_mark_eV": -1.8}, "Np 5f": {"electrons_per_atom": 4.2, "centre_eV": -0.72, "lower_mark_eV": -1.7, "upper_mark_eV": -0.4}, "Te 5s": {"electrons_per_atom": 1.7, "centre_eV": -10.58, "lower_mark_eV": -10.9, "upper_mark_eV": -10.3}, "Te 5p": {"electrons_per_atom": 4.7, "centre_eV": -2.18, "lower_mark_eV": -3.2, "upper_mark_eV": -1.4}}, "shares_within_0.3_eV_of_the_valence_band_top_percent": {"Ce 4f": 65, "Np 5f": 24, "Te 5p": 9, "Np 6d": 1, "Ce 5d": 1, "the rest": 1}, "shares_within_0.3_eV_of_the_conduction_band_bottom_percent": {"Ce 4f": 69, "Np 5f": 12, "Np 6d": 9, "Ce 5d": 4, "Te 5p": 2, "the rest": 3}, "shares_of_the_highest_filled_state_percent": {"Ce 4f": 60, "Np 5f": 24, "Te 5p": 16}, "shares_of_the_lowest_empty_state_percent": {"Np 6d": 44, "Ce 5d": 21, "Ce 4f": 16, "Te 5p": 6, "Np 5f": 1, "the rest": 12}, "other_spins_edge_below_the_valence_band_top_eV": 0.91, "other_spins_edge_above_the_conduction_band_bottom_eV": 0.33, "top_and_bottom_have_opposite_spins": false}, "structure": {"cell": {"a": 7.985, "b": 13.794, "c": 8.504, "beta": 108.04}, "sites": [["K", "2a", 0, 0, 0], ["K", "4g", 0, 0.3344, 0], ["Ce", "2d", 0, 0.5, 0.5], ["Np", "4h", 0, 0.1671, 0.5], ["Te", "4i", 0.2373, 0, 0.717], ["Te", "8j", 0.241, 0.3316, 0.7176]], "relaxed_in": "r²SCAN+rVV10", "starting_structure": "a calculated one from the Alexandria database"}, "ground_state": {"method": "r²SCAN+rVV10", "program": "our DFT code", "energy_above_hull_meV_per_atom": 0, "magnetic_order": "ferromagnetic"}, "notes_on_the_results": {"notes": ["Part of Ce 5d lies far down, among the s bands, which pull its lower mark down to −9.0 eV, and can pull its centre too, which comes out at −2.90 eV, so neither is given as a value.", "Part of Np 6d lies far down, among the s bands, which pull its lower mark down to −10.4 eV, and can pull its centre too, which comes out at −3.25 eV, so neither is given as a value.", "The highest energy at which K 3p holds most of the states is −14.22 eV, and the next band begins 2.95 eV above that.", "The remaining notes are on the crystal's structure and ground state.", "Beside the open 4f shell of trivalent Ce, the gap in r²SCAN+rVV10 usually opens at the 4f levels, and one of this size was typically a third of HSE06's in our tests."]}, "run_times": {"this_property": ["Our DFT code, r²SCAN+rVV10 single point with density of states (12 atoms, 100 k-points, 567-point k-mesh for the density of states, spin-polarised): 5.0 min on 16 vCPUs (Intel Xeon).", "Our DFT code, r²SCAN+rVV10 single point with density of states (12 atoms, 245 k-points, 567-point k-mesh for the density of states, spin-polarised): 7.1 min on 32 vCPUs (Intel Xeon).", "Together these used 5.1 vCPU-hours."]}}